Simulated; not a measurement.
{"formula": "TaVGeC", "space_group": "P6_3mc", "property": "electric field gradients and quadrupole couplings", "method": {"name": "r²SCAN", "program": "dft", "known_error": "In our tests on 74 crystals, 83 quadrupole couplings of various elements lay typically 10% from the measured ones, and within 25% four times in five, though small ones can be far off."}, "notes": ["The gradients are for atoms at rest. Vzz is the tensor's principal value of largest size. A coupling is the size of eQVzz/h, for the isotope's tabulated quadrupole moment Q (Stone, IAEA, INDC(NDS)-0833, 2021).", "Spin–orbit coupling is left out, which can move the gradients at and beside Ta. In our tests it moved some heavy elements' by next to nothing, and Bi's in Bi₂Se₃ by over half."], "caution": "Some of these results are doubtful; see the notes after them.", "values": {"sites": {"Ta": {"Vzz_1e21_V_per_m2": 4.08, "asymmetry": 0.0, "isotope": "181Ta", "quadrupole_coupling_size_MHz": 313, "highest_NQR_line_MHz": 67.0}, "V": {"Vzz_1e21_V_per_m2": -0.17, "asymmetry": 0.0, "Vzz_axis": "along c", "isotope": "51V", "quadrupole_coupling_size_MHz": 0.218, "highest_NQR_line_MHz": 0.047}, "Ge": {"Vzz_1e21_V_per_m2": -14.1, "asymmetry": 0.0, "isotope": "73Ge", "quadrupole_coupling_size_MHz": 66.6, "highest_NQR_line_MHz": 11.1}, "C": {"Vzz_1e21_V_per_m2": 0.13, "asymmetry": 0.0}}}, "structure": {"cell": {"a": 3.138, "c": 12.184}, "sites": [["Ta", "2b", "1/3", "2/3", 0], ["V", "2b", "1/3", "2/3", 0.3186], ["Ge", "2b", "1/3", "2/3", 0.6676], ["C", "2a", 0, 0, 0.4009]], "relaxed_in": "r²SCAN", "starting_structure": "a calculated one from the Open Quantum Materials Database"}, "ground_state": {"method": "r²SCAN", "program": "dft", "energy_above_hull_meV_per_atom": 22, "magnetic_order": "none"}, "notes_on_the_results": {"notes": ["By Löwdin's projections, V's d orbitals hold 3.92 electrons, and dxy + dx²−y² − (dxz + dyz)/2 − dz² is −0.06, with z along the axis of Vzz. These counts move charge from anions to cations, so they compare only between sites with like neighbours, and to about 0.03 electron. A positive imbalance makes Vzz more positive, but uneven p orbitals, which aren't counted, often outweigh it.", "At Ta, Ge and C, a coarser mesh of k-points may change the gradient by up to a quarter, or by 0.04 × 10²¹ V/m² where it is small."]}, "run_times": {"this_property": ["r²SCAN single point with electric field gradients (8 atoms, 4,732 k-points): 14 s on 16 vCPUs (AMD EPYC).", "r²SCAN single point with electric field gradients (8 atoms, 2,400 k-points): 29 s on 4 vCPUs (AMD EPYC).", "r²SCAN single point (8 atoms, 1,024 k-points): 22 s on 4 vCPUs (AMD EPYC).", "Together these used 7.1 vCPU-minutes."]}}